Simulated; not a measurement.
{"formula": "Bi3InO6", "space_group": "R-3", "property": "surface energy and band edges", "of": {"face": "(1 0 -1 0)", "termination": "Bi, with BiO at 0.47 Å, O (out of 3 O) at 0.76 Å, 2 O (out of 3 O) at 0.97 Å and BiO at 1.82 Å beneath it as cut"}, "method": {"name": "r²SCAN on a slab", "program": "dft"}, "notes": ["The cut isn't flat, but goes round some atoms.", "The slab is bare and stoichiometric. A learned potential (PET-OMat) chose its cut and starting positions, from which r²SCAN relaxed it, with its middle held.", "The values leave out spin–orbit coupling.", "The remaining notes are on the crystal's structure and ground state.", "With spin–orbit coupling a gap in r²SCAN is usually too narrow, so it needn't be nearer the real one than the gap without."], "caution": "Some of these results are doubtful; see the notes after them.", "values": {"surface_energy_J_per_m2": null, "ionisation_energy_eV": null, "electron_affinity_eV": null}, "structure": {"cell": {"a": 10.327, "c": 10.749}, "sites": [["Bi", "18f", 0.05, 0.2571, 0.2031], ["In", "3a", 0, 0, 0], ["In", "3b", 0, 0, 0.5], ["O", "18f", 0.0202, 0.1725, 0.8715], ["O", "18f", 0.0562, 0.2017, 0.3936]], "relaxed_in": "r²SCAN", "starting_structure": "a calculated one from the Alexandria database", "slab": {"atoms": 80, "thickness_A": 11.9, "surface_cell": {"a": 10.33, "b": 10.75, "gamma": 90.0}}}, "ground_state": {"method": "r²SCAN", "program": "dft", "energy_above_hull_meV_per_atom": 59, "magnetic_order": "none"}, "notes_on_the_results": {"notes": ["More than 3.5 Å below the face, neighbouring atoms move 0.6 Å against each other as the slab relaxes, so it may no longer be a piece of this crystal. So its figures are unreliable, and none is given as a value.", "The cut breaks 7.2 Bi–O (2.37 Å) bonds per nm², besides 14.4 Bi–O (2.72 to 2.86 Å) contacts, for the two new faces together.", "The remaining notes are on the crystal's structure and ground state.", "Without spin–orbit coupling, a wide gap in r²SCAN of an oxide of Bi is typically within about 10% of the measured edge of absorption."], "on_the_method": {"known_error": "None applies, since it gives no value."}}, "run_times": {"this_property": ["The learned potential PET-OMat, first guess at the structure, which DFT may not use (20 atoms): 10 s on 4 vCPUs (AMD EPYC).", "The learned potential PET-OMat, screening and relaxations of candidate slabs, 4 runs (at most 128 atoms): from 1.7 min (1 face) to 5.3 min (14 faces) on 16 vCPUs, summing to 11 min.", "r²SCAN relaxation in a fixed cell, 4 runs (cell with vacuum): from 32 s (60 atoms, 6 k-points, 8 steps) to 2.8 min (160 atoms, 3 k-points, 8 steps) on 16 vCPUs, summing to 5.5 min.", "r²SCAN single point, 10 runs: from 23 s (60 atoms, 9 k-points, cell with vacuum) to 4.8 min (60 atoms, 64 k-points, cell with vacuum) on 16 vCPUs, summing to 16 min.", "r²SCAN single point, 4 runs (20 atoms): from 9 s to 28 s (both of those: 36 k-points) on 4 vCPUs, summing to 60 s.", "r²SCAN single point with band energies (160 atoms, 3 k-points, bands at 11 k-points, cell with vacuum): 1.8 min on 16 vCPUs (AMD EPYC).", "r²SCAN single point with band energies, 2 runs (20 atoms, bands at 1 k-point): 5 s (3×3×3 k-mesh) and 8 s (54 k-points) on 4 vCPUs (AMD EPYC).", "HSE06 single point with band energies (20 atoms, 54 k-points, bands at 3 k-points): 30 s on 16 vCPUs (AMD EPYC).", "HSE06 single point (100 atoms, 2 k-points, cell with vacuum): 4.8 min on 16 vCPUs (Intel Xeon).", "Together these used 10 vCPU-hours.", "These runs were for 5 cuts of its faces together."]}}